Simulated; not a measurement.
{"formula": "Ag2GaCrF8", "space_group": "Cmmm", "property": "band gap and magnetic moments under pressure", "method": {"name": "r²SCAN+U (U = 1 eV on Cr), from cells of slightly less and more volume with the shape and atoms relaxed, at 0 K", "program": "dft", "known_error": "In our tests of r²SCAN on nine mostly stiff crystals without moments, the gap's dE/d ln V was on average 1.0 eV from the measured one and its dE/dP 7 meV per GPa, though a soft crystal's error per GPa can be many times that, and those tests say nothing of a magnet's slopes."}, "notes": ["The remaining notes are on the crystal's structure and ground state.", "In our tests on five chlorides and bromides, the gap in r²SCAN with a U was up to 1.5 eV too narrow. We have tested no fluoride, whose gap may be several eV too narrow.", "r²SCAN+U can choose the wrong magnetic order, or give one to a crystal that really has none."], "caution": "Some of these results are doubtful; see the notes after them.", "values": {"gap_slope_with_pressure_meV_per_GPa": 4.4, "gap_slope_with_log_volume_eV": -0.24, "least_direct_gap_slope_with_log_volume_eV": -0.24, "log_moment_slope_with_log_volume": 0.02, "hydrostatic_bulk_modulus_GPa": 54.9}, "structure": {"cell": {"a": 7.411, "b": 7.565, "c": 6.04}, "sites": [["Ag", "4k", 0, 0, 0.2482], ["Ga", "2b", 0.5, 0, 0], ["Cr", "2c", 0.5, 0, 0.5], ["F", "4g", 0.2543, 0, 0], ["F", "4h", 0.247, 0, 0.5], ["F", "8n", 0, 0.3353, 0.2504]], "relaxed_in": "r²SCAN+U (U = 1 eV on Cr)", "starting_structure": "a calculated one from the Alexandria database"}, "ground_state": {"method": "r²SCAN+U", "program": "dft", "energy_above_hull_meV_per_atom": 64, "band_gap_eV": 2.5, "magnetic_order": "ferromagnetic", "kind_of_order_is_decided_in_this_method": false}, "notes_on_the_results": {"notes": ["With 2% less and more volume (steps of 0.02 in ln V), and the shape and atoms relaxed, in the same magnetic order, the pressure changes by +1.21 and −0.98 GPa, which is a bulk modulus of 54.9 GPa. Each 1% of volume changes a by 0.13%, b by 0.71% and c by 0.16%.", "The r²SCAN+U gap changes by +6 meV when squeezed and by −4 meV when stretched, so dE/d ln V is −0.24 eV and dE/dP is 4.4 meV per GPa.", "The gap stays direct, so the least direct gap has nearly the same slope.", "The integral of the spin density's size, which is 0.26 μB per atom, changes by −0.04% when squeezed and by +0.04% when stretched, so d ln m/d ln V is 0.02. The net moment doesn't change.", "Its elastic constants didn't settle whether the structure is mechanically stable, and these results are for it with its symmetry kept.", "A slope of under 1 eV in the volume is within the method's error, so even its sign is unsure.", "The remaining notes are on the crystal's structure and ground state.", "The magnetic order is undecided, since the lowest states are too close to rank with confidence.", "The gap depends on the order: in r²SCAN+U and on the same k-points, another state, with opposed spins and no net moment, has a gap that is 0.11 eV wider."]}, "run_times": {"this_property": ["r²SCAN+U relaxation in a fixed cell, 8 runs (12 atoms, 216 k-points, spin-polarised): from 11 s (1 step) to 27 s (4 steps) on 16 vCPUs (AMD EPYC), summing to 2.4 min.", "r²SCAN+U single point with band energies, 3 runs (12 atoms, 216 k-points, spin-polarised): from 9 s (bands at 43 k-points) to 12 s (bands at 41 k-points) on 16 vCPUs (AMD EPYC), summing to 33 s.", "Together these used 47 vCPU-minutes."]}}